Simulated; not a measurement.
{"formula": "Fr3BeH5", "space_group": "I4/mcm", "property": "refractive index and optical absorption", "method": {"name": "r²SCAN by independent particles, moved to HSE06's gap, without excitons, local fields, phonons or spin–orbit coupling", "program": "dft", "known_error": "In our tests on 54 crystals with direct gaps over 1.2 eV, it missed the refractive index measured below the gap by 3% on average, while Abbe numbers were about a quarter too high, and absorption near the edge was often only half the measured."}, "notes": ["The onsets share the error of HSE06's gap. In our tests on 150 semiconductors to which it gave 1 to 4 eV, HSE06 missed the measured gap by 0.3 eV on average, and was up to about 1 eV too narrow in ionic ones.", "The remaining notes are on the crystal's structure and ground state.", "Nearly all the compounds of Fr from which the hull is built are copies of like elements' compounds, so a missing competing phase is likelier than usual.", "The gap in r²SCAN is typically 20 to 30% too narrow, by our tests."], "values": {"refractive_index_at_long_wavelengths": 1.79, "electronic_permittivity": 3.19, "refractive_index_at_589_nm": 1.83, "refractive_index_at_589_nm_by_polarisation": {"across c": 1.83, "along c": 1.85}, "birefringence_at_long_wavelengths": 0.013, "birefringence_at_589_nm": 0.016, "abbe_number": 22, "onset_of_direct_absorption_at_1_per_μm_eV": 3.45, "onset_above_band_gap_eV": 0.09, "onset_of_direct_absorption_at_10_per_μm_eV": 4.87, "direct_absorption_at_589_nm_per_μm": 0, "efficiency_of_an_ideal_solar_cell_0.5_μm_thick_by_direct_absorption_percent": 1.3}, "structure": {"cell": {"a": 8.297, "c": 12.052}, "sites": [["Fr", "4a", 0, 0, 0.25], ["Fr", "8h", 0.1764, 0.6764, 0], ["Be", "4b", 0, 0.5, 0.25], ["H", "4c", 0, 0, 0], ["H", "16l", 0.1028, 0.6028, 0.3212]], "relaxed_in": "r²SCAN", "starting_structure": "a guess, made by putting other elements into another crystal's structure, with its cell estimated from like compounds, by learned potentials and a fit to DFT's volumes"}, "ground_state": {"method": "r²SCAN", "program": "dft", "energy_above_hull_meV_per_atom": 10, "magnetic_order": "none"}, "notes_on_the_results": {"notes": ["Every transition is moved up by 0.46 eV, which makes the least direct gap 3.41 eV, as in HSE06. The band gap in HSE06 is 3.36 eV, and without phonons nothing is absorbed between the two.", "The transition across r²SCAN's least direct gap, at Γ, is weak: its Kane energy 2|p|²/m is 0.98 eV, as a mean over polarisations (0.00 across c and 3.0 along c). That is summed over the 2 transitions within about 0.03 eV of the lowest. The first transition at that point whose mean Kane energy is 1 eV or more lies 1.58 eV higher.", "The polarisations' onsets lie close together: their spread, from where one reaches 1 per μm to where all do, is 0.03 eV.", "Up to 10 eV, the mean ε₂, smoothed by 0.1 eV, has peaks of 3.9 at 6.1 eV and 3.0 at 8.0 eV."]}, "run_times": {"this_property": ["HSE06 single point with band energies (18 atoms, 3×3×3 k-mesh, bands at 2 k-points): 27 s on 32 vCPUs (Intel Xeon).", "r²SCAN single point with independent-particle optics, 2 runs (18 atoms, 75 k-points): 48 s (1 k-point for the optics, 35 empty bands) and 10 min (77 empty bands, k·p interpolation between the k-points) on 4 vCPUs (Intel Xeon).", "Together these used 59 vCPU-minutes."]}}